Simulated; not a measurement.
{"step": "HCOOH* + Cl* → HCOO* + HCl*", "face": "Ir(111)", "about": "Part of a network of reactions for the thermal atomic layer deposition of Ir on itself. The slab was cut from the crystal at rev-vdW-DF2's lattice (a = 3.859 Å), and is 11.1 Å thick, with its lowest 67% of atoms held. In rev-vdW-DF2's tests of this slab with Cl, CO and an adatom, a finer k-mesh than the energies' moved an energy of adsorption by up to 0.02 eV (1.0%), a wider cell (where the site was the same) by 0.05 eV (2.3%), and more held layers by 0.06 eV (2.9%), where the percentages are of those energies' mean size.", "method": "Plane-wave PAW DFT in our DFT code. rev-vdW-DF2 made the structures and vibrations, from starts that learned potentials proposed, and r²SCAN+rVV10, optB88-vdW and RPBE are single points on those structures. optB88-vdW is close kin to rev-vdW-DF2, so their agreement shows little, and RPBE has no dispersion, so it binds large fragments too weakly. A star marks what is adsorbed. Each fragment is alone in its cell on a clean face, where a film that grows is crowded and rough. Energies are electronic, with no zero-point energy unless they say so. The slab is Ir96, with its lowest 64 atoms held, in a cell of 1.03 nm² by 27.5 Å, with a dipole correction. Its k-mesh is 2×2 shifted for structures and 3×3 shifted for energies, which are extrapolated from a Gaussian smearing of 0.2 eV. Each energy had a search for lower electronic states. rev-vdW-DF2's also tested for a magnet, and the other methods have spin only where it found one. Wavenumbers are with the slab held still, so by the reduced mass the stretch of a bond to one of its atoms is too low, by up to about half where that atom is much the lighter. Reactants and products are each at their lowest found, and apart, from runs that aren't among those timed here. Atoms count as bonded within 1.22 times the sum of their covalent radii plus 0.1 Å, and hollows of different stacking aren't told apart.", "search": "The learned potential PET-MAD began 18 scans and 40 guesses with the bonds half made, and refined the lowest, which it also tried at 24 other places. Another learned potential climbed from 32 copies of the lowest tops. DFT tried 4 of the lowest paths, and a lower one may exist. Moves between sites and conformers are taken to be faster than the step. One calculator jumped between all these structures, which is the likely cause of any warning on its trajectory's energy.", "known_errors": ["Against 15 barriers of small molecules on Ru, Rh, Ir and NiAl, derived from measurements (three are those of functionals that match molecular beams, one of them RPBE), the mean absolute error was 0.41 eV (46% of the mean size) in rev-vdW-DF2, 0.50 (55%) in r²SCAN+rVV10, 0.35 (39%) in optB88-vdW and 0.16 (18%) in RPBE. On average rev-vdW-DF2 put the 7 from the gas 0.56 eV (77%) too low, the 5 splittings on the surface 0.29 eV (31%) too low and the 3 recombinations 0.28 eV (22%) too high. In rev-vdW-DF2, 29 differences between them of over 0.2 eV (0.87 on average) were 58% off, and 86% had the right sign. So rev-vdW-DF2 missed our pass mark (0.2 eV and 25%, with differences under 50% off and 85% right in sign). RPBE met it. Trends between faces are barely tested. No measured case had a halogen, a precursor or a large ligand, or was on Mo or a silicide.", "A random 162 steps were searched again on PET-MAD alone, about three times as hard and from another seed. In rev-vdW-DF2 its top was over 0.1 eV lower (about 14% of a typical barrier) in 24, and that much higher in 11. Only 10 of the lower ones were converged saddles that lead to the products, and those were at most 0.5 eV lower.", "As a test of the program alone, VASP made r²SCAN+rVV10 single points on the same structures for 1099 steps of smaller fragments without spin. Its barriers differed from our DFT code's by a mean 0.004 eV (0.6% of their mean size), and by at most 0.03."], "outcome": "The top is a saddle that was converged on DFT's forces, with a negative curvature along its mode. DFT relaxations from its two sides gave the structures before and after it. Those could stop at 0.05 eV/Å, so either may be a shelf and no true minimum.", "top_above_the_reactants_eV": {"rev-vdW-DF2": 0.35, "r²SCAN+rVV10": 0.34, "optB88-vdW": 0.3, "RPBE": 0.44, "range": "0.14 eV, 39% of their mean size (0.05 eV without RPBE)"}, "reaction_energy_eV": {"rev-vdW-DF2": 0.55, "r²SCAN+rVV10": 0.58, "optB88-vdW": 0.48, "RPBE": 0.53, "range": "0.10 eV, 19% of their mean size (0.10 eV without RPBE)", "signs": "agree"}, "rates": {"about": "By transition-state theory, at kT/h over the highest in free energy of the top and the two sides, with no tunnelling, diffusion or count of equivalent paths. Where two fragments meet, a constant is per site, and is to be multiplied by both coverages. The adsorbate's atoms vibrate harmonically on a rigid slab, with imaginary modes and those under 50 cm⁻¹ raised to that, which understates the entropy of what is loosely bound.", "°C": [200, 300, 400], "forward": {"rev-vdW-DF2_zero_point_change_to_the_top_eV": -0.13, "rev-vdW-DF2_prefactor_over_the_top_at_300_°C_per_s": "1.3e+12", "log10_rate_constant_per_s": {"rev-vdW-DF2": [8.7, 9.8, 10.4], "r²SCAN+rVV10": [8.5, 9.6, 10.3], "optB88-vdW": [9.5, 10.4, 10.9], "RPBE": [8.8, 9.4, 9.8], "range": [1.0, 1.0, 1.1], "range_without_RPBE": [1.0, 0.8, 0.6]}}, "backward": {"rev-vdW-DF2_zero_point_change_to_the_top_eV": -0.04, "rev-vdW-DF2_prefactor_over_the_top_at_300_°C_per_s": "2.1e+11", "log10_rate_constant_per_s": {"rev-vdW-DF2": [13.0, 13.1, 13.1], "r²SCAN+rVV10": [13.0, 13.1, 13.1], "optB88-vdW": [13.0, 13.1, 12.9], "RPBE": [12.7, 12.5, 12.3], "range": [0.3, 0.6, 0.8], "range_without_RPBE": [0.0, 0.0, 0.2]}}}, "in_rev-vdW-DF2": {"apart": {"HCOOH*": "O to 1 Ir", "Cl*": "Cl to 3 Ir", "HCl*": "Cl to 1 Ir", "HCOO*": "O to 1 Ir (×2)"}, "along_the_path": {"before": {"eV_against_the_top_on_the_structures_mesh": -0.02, "parting_O4–H5_Å": 1.07, "forming_H5–Cl6_Å": 1.81, "bonded": "O to 1 Ir (×2); Cl to 1 Ir"}, "top": {"eV_against_the_top_on_the_structures_mesh": 0.0, "parting_O4–H5_Å": 1.24, "forming_H5–Cl6_Å": 1.54, "bonded": "O to 1 Ir (×2); Cl to 1 Ir"}, "after": {"eV_against_the_top_on_the_structures_mesh": -0.02, "parting_O4–H5_Å": 1.55, "forming_H5–Cl6_Å": 1.37, "bonded": "O to 1 Ir (×2); Cl to 1 Ir"}}, "at_the_top": {"bonds_to_the_slab_Å": {"O1–Ir(s)": [2.2], "O4–Ir(s)": [2.15], "Cl6–Ir(s)": [2.48]}, "own_bonds_Å": {"O1–C2": 1.24, "C2–H3": 1.1, "C2–O4": 1.3, "O4–H5": 1.24, "H5–Cl6": 1.54}, "bader_charge_e": -0.43, "bader_charges_e": {"O1": -1.08, "C2": 1.55, "H3": 0.11, "O4": -1.11, "H5": 0.52, "Cl6": -0.43}, "work_function_eV": {"clean": 5.75, "with_it": 4.87}, "d_band_centre_of_the_bonded_atoms_when_clean_eV": -2.13, "largest_move_of_a_slab_atom_Å": 0.08, "wavenumbers_cm-1": "499i 68 100 111 139 198 278 304 318 400 792 872 934 1217 1293 1329 1558 2997", "structure_Å": "O1 0.00 0.00 2.25; C2 1.11 0.00 2.79; H3 1.18 0.01 3.89; O4 2.25 0.00 2.15; H5 3.42 0.00 2.57; Cl6 4.96 0.00 2.56; Ir(s) -0.32 0.00 0.07; Ir(s) 2.40 0.00 0.01; Ir(s) 5.15 0.00 0.08"}}, "notes": ["In rev-vdW-DF2, r²SCAN+rVV10, optB88-vdW, RPBE the top lies below the reactants or the products, so the barrier is only the rise to the higher of those."], "notes_on_the_results": {"doubts": ["The minimum just after the top lies 0.23 eV below the products apart, so the way back from there is that much higher."]}, "run_times": ["a search for a fragment's poses with the learned potential PET-MAD (101 atoms): 772 s on 16 vCPUs (AMD EPYC).", "a search for a step's saddles with the learned potential PET-MAD (102 atoms): 1,136 s on 16 vCPUs (AMD EPYC).", "rev-vdW-DF2 search for a saddle and its ends in our DFT code, with the learned potential PET-MAD choosing the steps, 2 runs (102 atoms): 345 to 5,261 s each on 16 vCPUs (AMD EPYC).", "rev-vdW-DF2 relaxation of a slab in our DFT code (96 atoms): 58 s on 16 vCPUs (AMD EPYC).", "rev-vdW-DF2 single point on a slab in our DFT code, with a search for lower electronic states, 3 runs (96 to 102 atoms): 30 to 785 s each on 16 vCPUs (AMD EPYC).", "r²SCAN+rVV10 single point on a slab in our DFT code, with a search for lower electronic states, 2 runs (96 to 102 atoms): 206 to 298 s each on 16 vCPUs (AMD EPYC).", "optB88-vdW single point on a slab in our DFT code, with a search for lower electronic states, 2 runs (96 to 102 atoms): 52 to 115 s each on 16 vCPUs (AMD EPYC).", "RPBE single point on a slab in our DFT code, with a search for lower electronic states, 2 runs (96 to 102 atoms): 39 to 88 s each on 16 vCPUs (AMD EPYC).", "searches for saddles and their ends with a learned potential, and not DFT (102 atoms): 12 s on one shared H100.", "rev-vdW-DF2 force constants of an adsorbate by finite differences in our DFT code (102 atoms): 1,470 s on 16 vCPUs (AMD EPYC)."]}